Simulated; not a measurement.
{"material": "amorphous SiO₂/largely crystalline HfO₂ with an oxide layer of 50% Dy and 50% Gd, at 3.6×10¹⁴ cations/cm²", "family": "thinner and thicker dipole layers between amorphous silica and largely crystalline hafnia", "design": {"dopant": "Dy", "codopant": "Gd", "share": 50, "cations": 4}, "added_cations_1e14_per_cm2": {"Dy": 1.81, "Gd": 1.81}, "method": "Learned potentials made this structure. NEP89 quenched the two films, and PET-MAD relaxed them, and then, with every mass set to 25 u, melted the middle of the stack at 5000 K, held it at 3200 K for 4.5 ps, cooled it to 1400 K in 9 ps and then to 100 K, and relaxed it. r²SCAN in VASP at 420 eV (PAW, Γ point, dipole correction) then relaxed it for up to 12 steps, towards 0.12 eV/Å. Atoms tagged 0 stayed where the potentials put them, and those tagged 2 moved as one body. A threshold shift is the vacuum step of a blank, which is the same stack with a layer of HfO₂, less this stack's. The learned potential is poor for open 4f shells, so it melted Y in place of Dy, and only the DFT relaxation tells the two apart. There Dy is trivalent, with its 4f electrons held in the core, so their levels are left out of the gap. The learned potential is poor for open 4f shells, so it melted Y in place of Gd, and only the DFT relaxation tells the two apart. There Gd is trivalent, with its 4f electrons held in the core, so their levels are left out of the gap. Our DFT code has no PAW file of Eu, Gd or Yb with 4f in the core, so VASP calculated these cells. The undoped ones are our DFT code's. The blank's layer has as many cations as this one. What HSE06 adds to the blank is taken from a blank with eight. No cell was tested for whether bonds still join the silica to the hafnia.", "check_against_measurements": "At this dose the method failed its check. With La, Al and Y, mean shifts from the blank were 0.165 V off, where predicting no shift gives 0.166, though the three came out in the measured order. From the stack with no layer, which wasn't the check's zero, they were 0.05 V off. The measured values were interpolated or scaled from other doses, and the other elements and quantities are unchecked at this one. Measured with Dy alone, in other stacks: about −0.25 V from a 1 nm cap, of which an unknown share reached the interface (Van Elshocht et al., Journal of Vacuum Science and Technology B 27, 209, 2009). Measured with Gd alone, in other stacks: about −0.35 V from a cap of unknown dose, though +0.11 V without the gate's silicon overlayer (Caraveo-Frescas et al., Applied Physics Letters, 2012).", "limits": "There is no silicon channel, gate metal or fixed charge, and the layer was put at the interface by hand. The potentials have no explicit long-range electrostatics. PET-MAD's energies favour large dipoles more than r²SCAN's do, so it probably exaggerates differences between layers. The slab's free faces can set its gap. The melt's height is fixed by an assumed volume for each oxide, which the added thickness mostly repeats.", "note": "This is one small glass. Its step scatters from glass to glass by 0.6 to 1.2 V, depending on the layer, so only the mean of many is a prediction. A state's shares are of its weight inside VASP's PAW spheres, and another division would give other shares.", "caution": "Some of these results are doubtful; see the notes after them.", "zero_of_the_shifts": "The blank only adds HfO₂ to HfO₂, which should shift nothing, yet its vacuum step lies 0.21 ± 0.05 V from that of the stack with no layer, for an unknown cause. So the zero of these shifts is unsure by about that much, and those from the blank were mostly more negative than the measured ones.", "threshold_shift_of_all_cells_V": {"mean": -0.305, "standard_error": 0.072, "cells": 127, "mean_from_the_stack_with_no_layer": -0.09}, "r2SCAN": {"vacuum_step_hafnia_less_silica_eV": -1.433, "slab_gap_eV": 4.24, "highest_filled_state_shares": {"O": 0.98, "Si": 0.01, "Hf": 0.0, "Dy": 0.01, "Gd": 0.0}, "lowest_empty_state_shares": {"O": 0.15, "Si": 0.0, "Hf": 0.85, "Dy": 0.0, "Gd": 0.0}, "threshold_shift_V": -0.559, "largest_force_left_eV_per_angstrom": 0.098, "dopants": {"Dy": {"effective_coordination_number": 4.78, "oxygen_bond_angstrom": 2.254, "share_of_its_oxygens_on_Si": 0.55, "share_of_its_oxygens_on_Hf": 0.55}, "Gd": {"effective_coordination_number": 5.96, "oxygen_bond_angstrom": 2.331, "share_of_its_oxygens_on_Si": 0.69, "share_of_its_oxygens_on_Hf": 0.69}}, "Si_O_Si_bridges": 40, "oxygens_on_one_Si": 16, "O_O_bonds": 0}, "structure_from_the_learned_potentials": {"cell_angstrom": [10.5, 10.5, 28.0], "elements": "O O O Si O Si O Si O O O Si Si O Si O Si O O Si O O O Si Si O O O Si Si O Si O Si O Si O Si O Si O O Si O Si O O O O Si O O O O O O O O O O Si O Si O Si O O O O O Si O Hf Hf O Hf O O O O O O Hf O Hf Hf O Hf O Hf O O O O O Hf Hf Hf O O Hf O Hf O O O O Hf Hf O O O Hf O O O Hf O O Hf O O O Hf O O O O O O Hf O Hf O O O Hf O O Hf O O Hf O O O O Dy Dy Gd O O Gd O", "tags": "1110100110100011111010010000001110010101011001001011010100111100100011102221121221221211112211121112121211212121221211222122212121112122121212211111111111", "positions_angstrom": [[2.41, 5.98, 10.025], [2.76, 0.515, 12.242], [4.547, 0.434, 9.991], [3.048, 6.274, 8.586], [5.528, 5.728, 10.053], [3.704, 4.766, 6.121], [3.866, 1.414, 7.631], [3.503, 10.187, 11.037], [9.27, 4.328, 12.681], [5.513, 8.206, 5.506], [1.895, 5.915, 16.852], [8.765, 9.824, 6.439], [5.03, 0.634, 8.448], [2.208, 0.648, 5.682], [10.392, 5.282, 13.344], [5.824, 6.874, 12.38], [5.622, 7.122, 9.149], [10.285, 9.346, 13.171], [8.474, 1.581, 9.973], [8.962, 6.721, 6.63], [3.737, 5.286, 12.098], [8.94, 5.704, 7.91], [10.147, 10.12, 5.594], [2.343, 5.025, 11.306], [7.987, 1.631, 8.425], [7.657, 6.452, 5.659], [0.04, 3.918, 9.067], [5.44, 9.821, 7.556], [5.764, 9.775, 5.949], [8.961, 4.293, 8.706], [9.787, 6.773, 13.608], [5.949, 8.399, 11.728], [1.223, 1.458, 9.241], [3.611, 1.467, 6.031], [2.461, 5.691, 5.518], [5.313, 5.489, 11.665], [8.666, 0.412, 7.628], [8.781, 2.813, 11.129], [1.766, 6.825, 7.764], [1.036, 10.298, 9.268], [6.324, 6.992, 7.703], [8.281, 4.113, 10.202], [2.611, 1.05, 13.811], [6.371, 1.542, 8.498], [6.106, 6.777, 6.098], [1.362, 7.755, 14.978], [8.414, 3.063, 7.776], [5.112, 5.533, 5.695], [2.331, 9.662, 10.058], [1.471, 6.856, 6.156], [6.32, 8.205, 10.122], [10.216, 9.855, 10.033], [4.819, 0.511, 5.354], [1.035, 1.279, 14.403], [8.879, 8.308, 7.035], [3.532, 2.404, 13.799], [3.632, 4.993, 7.741], [3.628, 3.132, 5.708], [1.191, 5.428, 12.361], [10.416, 2.547, 11.268], [10.45, 8.164, 14.204], [5.948, 4.164, 12.32], [1.202, 9.896, 6.101], [1.726, 8.403, 5.621], [7.27, 1.752, 15.574], [1.096, 9.805, 7.705], [4.09, 7.516, 8.784], [7.354, 10.024, 5.622], [4.447, 9.062, 11.772], [2.188, 3.534, 10.671], [0.881, 2.844, 9.985], [10.402, 6.494, 5.888], [4.103, 9.451, 22.212], [9.36, 9.446, 22.224], [5.25, 0.698, 22.646], [2.589, 9.576, 18.442], [9.621, 2.766, 16.446], [0.324, 2.446, 20.827], [1.651, 0.761, 19.088], [5.575, 5.95, 20.827], [5.246, 4.201, 22.641], [1.802, 7.627, 18.862], [4.099, 5.948, 22.211], [8.106, 2.446, 20.641], [4.798, 9.999, 16.026], [1.441, 0.698, 21.109], [9.528, 8.428, 15.573], [0.464, 7.65, 16.997], [3.914, 0.599, 17.775], [8.348, 6.084, 18.489], [0.326, 9.448, 20.829], [8.101, 5.95, 20.64], [9.411, 8.03, 18.312], [6.914, 4.351, 18.922], [7.19, 6.047, 16.782], [1.436, 7.697, 21.105], [5.352, 3.178, 13.935], [2.884, 2.274, 18.442], [7.014, 7.682, 19.057], [2.81, 0.703, 22.585], [0.096, 0.901, 16.426], [0.003, 7.692, 22.639], [2.992, 5.719, 18.529], [5.245, 7.698, 22.642], [4.546, 6.214, 17.396], [7.002, 0.743, 19.084], [8.064, 0.698, 22.602], [5.776, 4.595, 17.182], [4.1, 2.448, 22.214], [5.237, 8.264, 14.987], [2.849, 5.944, 20.622], [1.539, 2.35, 16.962], [1.437, 4.196, 21.107], [2.854, 9.459, 20.624], [6.931, 2.536, 17.009], [5.581, 9.451, 20.832], [8.296, 2.406, 18.508], [4.979, 4.552, 15.278], [2.806, 4.199, 22.58], [9.358, 2.444, 22.224], [0.321, 5.945, 20.824], [8.614, 0.848, 15.322], [8.06, 7.699, 22.597], [6.691, 4.199, 21.123], [0.003, 4.195, 22.642], [8.301, 1.859, 12.365], [2.853, 2.446, 20.623], [3.313, 10.488, 14.82], [2.807, 7.7, 22.574], [9.828, 5.982, 16.997], [7.915, 9.488, 18.512], [9.323, 0.657, 18.034], [9.355, 5.944, 22.223], [6.808, 9.427, 16.795], [8.06, 4.197, 22.597], [8.11, 9.456, 20.641], [0.352, 4.238, 17.038], [0.007, 0.695, 22.644], [1.029, 9.691, 17.114], [6.695, 0.699, 21.126], [3.55, 8.623, 16.962], [5.58, 2.448, 20.833], [6.69, 7.699, 21.124], [9.447, 4.13, 18.596], [7.341, 3.033, 14.567], [0.289, 4.505, 14.751], [4.144, 3.87, 18.243], [8.96, 10.229, 11.685], [3.545, 6.965, 15.486], [9.587, 2.651, 14.023], [1.65, 4.171, 18.879], [5.817, 1.144, 15.123], [7.324, 7.835, 15.402], [7.156, 9.165, 12.43]]}, "structure_after_r2SCAN": {"cell_angstrom": [10.5, 10.5, 28.0], "elements": "O O O Si O Si O Si O O O Si Si O Si O Si O O Si O O O Si Si O O O Si Si O Si O Si O Si O Si O Si O O Si O Si O O O O Si O O O O O O O O O O Si O Si O Si O O O O O Si O Hf Hf O Hf O O O O O O Hf O Hf Hf O Hf O Hf O O O O O Hf Hf Hf O O Hf O Hf O O O O Hf Hf O O O Hf O O O Hf O O Hf O O O Hf O O O O O O Hf O Hf O O O Hf O O Hf O O Hf O O O O Dy Dy Gd O O Gd O", "tags": "1110100110100011111010010000001110010101011001001011010100111100100011102221121221221211112211121112121211212121221211222122212121112122121212211111111111", "positions_angstrom": [[2.434, 5.97, 10.017], [2.8, 0.581, 12.116], [4.578, 0.398, 9.978], [3.048, 6.274, 8.586], [5.543, 5.734, 9.982], [3.704, 4.766, 6.121], [3.866, 1.414, 7.631], [3.517, 10.159, 10.99], [9.267, 4.453, 12.538], [5.513, 8.206, 5.506], [2.112, 6.08, 16.524], [8.765, 9.824, 6.439], [5.03, 0.634, 8.448], [2.208, 0.648, 5.682], [10.379, 5.412, 13.205], [5.828, 6.82, 12.341], [5.626, 7.146, 9.133], [10.36, 9.467, 12.912], [8.48, 1.597, 9.962], [8.962, 6.721, 6.63], [3.786, 5.239, 12.056], [8.94, 5.704, 7.91], [10.147, 10.12, 5.594], [2.369, 5.02, 11.289], [7.987, 1.631, 8.425], [7.657, 6.452, 5.659], [0.04, 3.918, 9.067], [5.44, 9.821, 7.556], [5.764, 9.775, 5.949], [8.961, 4.293, 8.706], [9.805, 6.926, 13.451], [5.953, 8.36, 11.737], [1.21, 1.447, 9.26], [3.611, 1.467, 6.031], [2.461, 5.691, 5.518], [5.346, 5.449, 11.571], [8.666, 0.412, 7.628], [8.724, 2.864, 11.105], [1.766, 6.825, 7.764], [1.035, 10.284, 9.26], [6.324, 6.992, 7.703], [8.239, 4.138, 10.168], [2.723, 1.143, 13.661], [6.371, 1.542, 8.498], [6.106, 6.777, 6.098], [1.524, 7.866, 14.652], [8.414, 3.063, 7.776], [5.112, 5.533, 5.695], [2.335, 9.629, 10.027], [1.471, 6.856, 6.156], [6.334, 8.216, 10.127], [10.194, 9.845, 9.985], [4.819, 0.511, 5.354], [1.16, 1.35, 14.25], [8.879, 8.308, 7.035], [3.597, 2.52, 13.623], [3.632, 4.993, 7.741], [3.628, 3.132, 5.708], [1.218, 5.522, 12.284], [10.371, 2.547, 11.278], [10.595, 8.311, 13.965], [6.032, 4.098, 12.08], [1.202, 9.896, 6.101], [1.726, 8.403, 5.621], [7.375, 1.911, 15.331], [1.096, 9.805, 7.705], [4.09, 7.516, 8.784], [7.354, 10.024, 5.622], [4.463, 9.048, 11.763], [2.164, 3.522, 10.692], [0.863, 2.834, 9.996], [10.402, 6.494, 5.888], [4.342, 9.647, 21.814], [9.599, 9.642, 21.826], [5.488, 0.894, 22.248], [2.834, 9.751, 18.094], [9.827, 2.87, 16.311], [0.562, 2.642, 20.429], [1.868, 0.96, 18.684], [5.814, 6.146, 20.429], [5.485, 4.397, 22.243], [2.02, 7.81, 18.515], [4.338, 6.143, 21.813], [8.344, 2.642, 20.243], [5.011, 10.088, 15.742], [1.68, 0.894, 20.711], [9.735, 8.636, 15.344], [0.682, 7.816, 16.716], [4.149, 0.755, 17.448], [8.539, 6.282, 18.115], [0.565, 9.644, 20.431], [8.34, 6.146, 20.242], [9.624, 8.201, 17.999], [7.107, 4.589, 18.552], [7.418, 6.204, 16.38], [1.674, 7.893, 20.707], [5.436, 3.25, 13.758], [3.152, 2.455, 18.077], [7.213, 7.874, 18.672], [3.048, 0.899, 22.187], [0.402, 1.07, 16.27], [0.242, 7.888, 22.241], [3.228, 5.887, 18.158], [5.484, 7.894, 22.244], [4.78, 6.391, 17.053], [7.227, 0.905, 18.703], [8.303, 0.894, 22.204], [6.008, 4.799, 16.82], [4.339, 2.643, 21.816], [5.382, 8.408, 14.653], [3.087, 6.14, 20.224], [1.802, 2.566, 16.619], [1.676, 4.392, 20.709], [3.093, 9.655, 20.226], [7.068, 2.683, 16.769], [5.82, 9.647, 20.434], [8.534, 2.561, 18.142], [5.072, 4.733, 14.967], [3.045, 4.395, 22.182], [9.596, 2.64, 21.826], [0.56, 6.141, 20.426], [8.722, 1.029, 15.108], [8.299, 7.895, 22.199], [6.93, 4.395, 20.725], [0.241, 4.391, 22.244], [8.214, 1.918, 12.322], [3.092, 2.642, 20.225], [3.465, 10.591, 14.628], [3.045, 7.896, 22.176], [10.057, 6.164, 16.708], [8.129, 9.658, 18.116], [9.558, 0.776, 17.777], [9.594, 6.14, 21.825], [7.004, 9.581, 16.406], [8.298, 4.393, 22.199], [8.348, 9.652, 20.243], [0.534, 4.419, 16.786], [0.246, 0.891, 22.246], [1.278, 9.826, 16.799], [6.934, 0.895, 20.728], [3.766, 8.742, 16.656], [5.819, 2.644, 20.435], [6.929, 7.895, 20.726], [9.634, 4.342, 18.301], [7.431, 3.256, 14.407], [0.316, 4.634, 14.591], [4.36, 4.059, 17.868], [8.913, 10.282, 11.575], [3.748, 7.062, 15.13], [9.735, 2.71, 13.847], [1.88, 4.352, 18.537], [5.925, 1.313, 14.842], [7.527, 7.973, 14.89], [7.212, 9.049, 12.476]]}, "notes_on_the_results": {"known_limit": "Where our DFT code holds a lanthanide's 4f shell in the core, it uses pslibrary's PAW files with an added f projector. That projector was set by agreement with VASP, so a repeat in VASP isn't wholly independent. "}, "run_times": ["melt and quench of 2 cells with the learned potential PET-MAD, 64 runs (154 atoms): 1,922 to 4,210 s each on 4 vCPUs (AMD EPYC, Intel Xeon).", "r²SCAN relaxation in VASP, 128 runs (154 atoms): 624 to 10,352 s each on 16 vCPUs (AMD EPYC, Intel Xeon).", "HSE06 single point in VASP, 4 runs (154 atoms): 999 to 1,909 s each on 16 vCPUs (AMD EPYC, Intel Xeon)."]}